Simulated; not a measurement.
{"formula": "Ca2MgGa3", "space_group": "Cm", "property": "relaxed structure and formation energy", "method": {"name": "r²SCAN", "program": "dft", "known_error": "On alloys and other crystals with few anions or none in our tests, it missed measured formation enthalpies by 0.05 eV per atom and volumes by 1.5% on average. Its competing phases and elements may have used any of our builds. Put on one zero, their energies agreed within 0.13 meV per atom in nine of ten, but about one magnetic run in fifty ended in another state."}, "notes": ["A learned potential took the relaxation's first steps, and DFT finished it. No distortion of lower symmetry was looked for, except any that an order of spins or orbitals brings, so the crystal may be unstable against one.", "The hull is built from a list of measured and predicted phases of these elements, in the same method. Most of those were relaxed by a learned potential and then loosely by DFT, which in a few left the potential's cell as it was.", "The states at the Fermi level are averaged over about 0.1 eV.", "A label such as Ca1 counts that element's sites, in the structure's order.", "The formation energy is relative to fcc Ca, hcp Mg and α-Ga.", "Our list of phases has no other structure of this formula, so none was compared."], "values": {"formation_energy_eV_per_atom": -0.47, "energy_above_hull_meV_per_atom": 28, "cohesive_energy_eV_per_atom": 2.87, "band_gap_eV": 0.0, "states_at_fermi_level_per_eV_per_atom": 0.3, "unenhanced_sommerfeld_coefficient_mJ_per_K2_per_mol_of_atoms": 0.71, "density_g_per_cm3": 3.85, "volume_Å3_per_atom": 22.56, "magnetic_order": "none", "dimensions_of_bonding": 3, "is_polar": true, "nearest_neighbours_Å": {"Ga–Ga": 2.6, "Mg–Ga": 2.7, "Ca–Ga": 3.12}, "neighbours": {"Ca1": "9 Ga at 3.12 to 3.64 Å, 3 Mg (1 at 3.29 and 2 at 3.44 Å) and 4 Ca (1 at 3.71, 2 at 3.88 and 1 at 3.97 Å)", "Ca2": "9 Ga at 3.14 to 3.72 Å, 3 Mg (2 at 3.21 and 1 at 3.37 Å) and 4 Ca (1 at 3.71, 2 at 3.88 and 1 at 3.97 Å)", "Mg": "4 Ga (2 at 2.70, 1 at 2.85 and 1 at 2.92 Å) and 6 Ca at 3.21 to 3.44 Å", "Ga1": "3 Ga (1 at 2.60 and 2 at 2.66 Å), 1 Mg at 2.85 Å and 6 Ca at 3.14 to 3.64 Å", "Ga2": "2 Ga at 2.60 and 2.85 Å, 2 Mg at 2.70 Å and 5 Ca (2 at 3.12, 1 at 3.18 and 2 at 3.22 Å)", "Ga3": "3 Ga (2 at 2.66 and 1 at 2.85 Å), 1 Mg at 2.92 Å and 6 Ca at 3.21 to 3.46 Å"}, "lowest_mixture_of_other_formulas": [{"formula": "CaGa2", "space_group": "P6_3/mmc", "share_of_atoms": 0.5, "formation_energy_eV_per_atom": -0.601, "structure_is_from": "the Materials Project"}, {"formula": "CaMgGa", "space_group": "P-62m", "share_of_atoms": 0.5, "formation_energy_eV_per_atom": -0.395, "structure_is_from": "Alexandria"}], "energy_above_that_mixture_meV_per_atom": 28}, "structure": {"cell": {"a": 10.709, "b": 4.486, "c": 7.482, "beta": 131.14}, "sites": [["Ca", "2a", 0, 0, 0], ["Ca", "2a", 0.1078, 0, 0.6198], ["Mg", "2a", 0.3852, 0, 0.2174], ["Ga", "2a", 0.3949, 0, 0.6069], ["Ga", "2a", 0.7028, 0, 0], ["Ga", "2a", 0.7237, 0, 0.3994]], "relaxed_in": "r²SCAN", "before_relaxation": {"source": "a guess, made by putting other elements into another crystal's structure, and relaxing or resizing it with learned potentials", "space_group": "Cm", "cell": {"a": 10.696, "b": 4.535, "c": 7.432, "beta": 131.56}, "sites": [["Ca", "2a", 0, 0, 0], ["Ca", "2a", 0.1025, 0, 0.6135], ["Mg", "2a", 0.3839, 0, 0.2114], ["Ga", "2a", 0.3934, 0, 0.6021], ["Ga", "2a", 0.7043, 0, 0.0059], ["Ga", "2a", 0.7208, 0, 0.4019]]}}, "notes_on_the_results": {"notes": ["The relaxed crystal is itself among the listed phases, one built by analogy with a form of Ca₂ZnGa₃.", "No moments survive from a start with parallel spins."]}, "run_times": {"relaxation_and_ground_state": ["The learned potential PET-MAD, first guess at the structure, which DFT may not use (6 atoms): 13 s on 4 vCPUs (Intel Xeon).", "r²SCAN single point, 4 runs (6 atoms): from 9 s (256 k-points, light settings) to 26 s (672 k-points) on 4 vCPUs (AMD EPYC), summing to 64 s.", "r²SCAN relaxation (6 atoms, 288 k-points, 6 steps): 15 s on 16 vCPUs (AMD EPYC).", "r²SCAN single point with band energies (6 atoms, 360 k-points, bands at 477 k-points): 13 s on 16 vCPUs (AMD EPYC).", "Together these used 13 vCPU-minutes."]}}